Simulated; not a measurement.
{"formula": "Sc11Nb3O24", "space_group": "P1", "property": "point defect", "of": {"defect": "interstitial Nb"}, "method": {"name": "r²SCAN supercell at one k-point, searched from several starting structures in PBEsol, corrected for its size, and set against HSE06's band edges", "program": "VASP 6.6.1, with our DFT code for the band edges and the permittivity, and pydefect 0.10.1 for the correction"}, "notes": ["Charges from +5 to +1 were calculated, in a supercell of 228 atoms whose images lie 9.3 Å apart. There, at one mean-value k-point, away from Γ, VASP relaxed 15 defect structures with PBEsol, and then, with r²SCAN, the best at each charge that the defect held. A relaxation stops, often at its first step in the second functional, once it is predicted to gain under 4 meV more in the first or 8 meV in the second, and that gain is counted. One that runs out of steps may have up to 50 meV left. The size correction (after Kumagai and Oba) uses a static permittivity of 24 to 32 by axis.", "Each charge's spin was chosen at a k-point that splits degenerate levels, and in PBEsol unless another came close there, so a higher one may be the true one. Only its likeliest places were calculated, so a lower one may have been missed. Only the nearest neighbours are listed, so longer bonds may be left out.", "The remaining notes are on the crystal's structure and ground state.", "In a wide-gap oxide of Ti, V, Nb, Ta, Mo or W, the gap in r²SCAN is typically 0 to 15% below the measured edge of absorption, by our tests."], "caution": "Some of these results are doubtful; see the notes after them.", "values": {"stable_charges": null, "transition_levels": null}, "structure": {"cell": {"a": 6.071, "b": 6.115, "c": 23.563, "alpha": 92.93, "beta": 92.93, "gamma": 99.26}, "sites": [["Sc", "1a", 0, 0, 0], ["Sc", "1a", 0.0055, 0.8263, 0.1546], ["Sc", "1a", 0.0232, 0.6618, 0.3032], ["Sc", "1a", 0.0427, 0.3941, 0.5692], ["Sc", "1a", 0.0479, 0.1536, 0.8674], ["Sc", "1a", 0.2276, 0.7498, 0.687], ["Sc", "1a", 0.234, 0.5146, 0.9823], ["Sc", "1a", 0.2733, 0.8998, 0.5533], ["Sc", "1a", 0.2733, 0.4138, 0.1175], ["Sc", "1a", 0.3013, 0.6387, 0.8267], ["Sc", "1a", 0.477, 0.0064, 0.9364], ["Sc", "1a", 0.4869, 0.7766, 0.2312], ["Sc", "1a", 0.5118, 0.5088, 0.4986], ["Sc", "1a", 0.5145, 0.1569, 0.8043], ["Sc", "1a", 0.5517, 0.6571, 0.3664], ["Sc", "1a", 0.7315, 0.2608, 0.1857], ["Sc", "1a", 0.7381, 0.0229, 0.4815], ["Sc", "1a", 0.7719, 0.4114, 0.0548], ["Sc", "1a", 0.8048, 0.1451, 0.326], ["Sc", "1a", 0.8108, 0.91, 0.6149], ["Sc", "1a", 0.9805, 0.5099, 0.4354], ["Sc", "1a", 0.9827, 0.2716, 0.7312], ["Nb", "1a", 0.2561, 0.2452, 0.2491], ["Nb", "1a", 0.2724, 0.0849, 0.404], ["Nb", "1a", 0.5113, 0.3189, 0.6517], ["Nb", "1a", 0.5437, 0.8928, 0.0755], ["Nb", "1a", 0.7535, 0.7491, 0.7492], ["Nb", "1a", 0.7675, 0.5817, 0.9041], ["O", "1a", 0.0245, 0.6197, 0.7584], ["O", "1a", 0.0499, 0.5076, 0.8791], ["O", "1a", 0.0536, 0.7042, 0.608], ["O", "1a", 0.0845, 0.3039, 0.0453], ["O", "1a", 0.1282, 0.1694, 0.172], ["O", "1a", 0.1532, 0.1177, 0.3217], ["O", "1a", 0.1628, 0.7614, 0.3865], ["O", "1a", 0.1593, 0.8335, 0.2342], ["O", "1a", 0.1938, 0.6028, 0.5061], ["O", "1a", 0.2252, 0.2024, 0.946], ["O", "1a", 0.2327, 0.407, 0.6796], ["O", "1a", 0.2357, 0.3003, 0.7982], ["O", "1a", 0.2945, 0.865, 0.0103], ["O", "1a", 0.2966, 0.9541, 0.8564], ["O", "1a", 0.3054, 0.7625, 0.1238], ["O", "1a", 0.3386, 0.536, 0.2941], ["O", "1a", 0.3734, 0.4078, 0.4135], ["O", "1a", 0.388, 0.0683, 0.4811], ["O", "1a", 0.4028, 0.0089, 0.6422], ["O", "1a", 0.4027, 0.3687, 0.5769], ["O", "1a", 0.4438, 0.8414, 0.7572], ["O", "1a", 0.4663, 0.6496, 0.9218], ["O", "1a", 0.4731, 0.4564, 0.1962], ["O", "1a", 0.4883, 0.555, 0.0481], ["O", "1a", 0.5304, 0.1952, 0.1043], ["O", "1a", 0.5327, 0.1291, 0.2585], ["O", "1a", 0.5559, 0.0115, 0.3788], ["O", "1a", 0.5919, 0.8156, 0.5481], ["O", "1a", 0.6299, 0.6677, 0.6707], ["O", "1a", 0.6456, 0.3273, 0.7331], ["O", "1a", 0.6525, 0.6142, 0.822], ["O", "1a", 0.6539, 0.2591, 0.8876], ["O", "1a", 0.6823, 0.0989, 0.0081], ["O", "1a", 0.6976, 0.9175, 0.1693], ["O", "1a", 0.7291, 0.71, 0.446], ["O", "1a", 0.7413, 0.8057, 0.296], ["O", "1a", 0.791, 0.3635, 0.505], ["O", "1a", 0.8019, 0.4606, 0.3561], ["O", "1a", 0.8102, 0.2613, 0.632], ["O", "1a", 0.8316, 0.0376, 0.7946], ["O", "1a", 0.852, 0.8461, 0.0719], ["O", "1a", 0.8632, 0.9067, 0.9145], ["O", "1a", 0.8897, 0.568, 0.9808], ["O", "1a", 0.9134, 0.488, 0.1365], ["O", "1a", 0.9455, 0.3479, 0.2563], ["O", "1a", 0.9725, 0.1528, 0.421], ["O", "1a", 0.9734, 0.9499, 0.6994], ["O", "1a", 0.998, 0.0534, 0.5482]], "relaxed_in": "r²SCAN", "starting_structure": "a calculated one from the Materials Project"}, "ground_state": {"method": "r²SCAN", "program": "our DFT code", "energy_above_hull_meV_per_atom": 12, "magnetic_order": "none"}, "notes_on_the_results": {"notes": ["The band edges are HSE06's, by our DFT code, 4.5 eV apart. Aligned by the mean electrostatic potential, HSE06's valence-band top lies 0.66 eV below r²SCAN's, and its conduction-band bottom 0.42 eV above r²SCAN's, whose gap is 3.45 eV with the supercell's settings. Unless it is said below, a deep level stays put while those edges move, so its depth changes by that edge's shift.", "The defect's levels aren't settled, since at a charge of +5 a run didn't finish or didn't settle.", "The study goes on without counting those runs of the defect, so none of the numbers below is settled. As the Fermi level rises through the gap, the defect's charge goes from +5 to +4, then +3, then +2, then +1, then 0. (+5/+4) lies 2.56 eV above the valence-band top and 1.96 eV below the conduction-band bottom. (+4/+3) lies 2.58 eV above the valence-band top and 1.94 eV below the conduction-band bottom. (+3/+2) lies 3.35 eV above the valence-band top and 1.17 eV below the conduction-band bottom. (+2/+1) lies 3.70 eV above the valence-band top and 0.82 eV below the conduction-band bottom. (+1/0) isn't settled: at a charge of 0, its electron might trap itself in so polar a crystal, and no distortion that would trap it was calculated. It isn't known whether the defect can turn negative.", "At a charge of +3, it has 6 O at 1.97 to 2.09 Å. At a charge of +2, with one unpaired electron and 63% of the atoms' spin on one Nb, it has 6 O at 2.04 to 2.13 Å. At a charge of +4, with one unpaired electron and 75% of the atoms' spin on two Nb, it has 6 O at 1.97 to 2.03 Å. At a charge of +1, it has 6 O at 2.07 to 2.15 Å. At a charge of +5, it has 6 O at 1.92 to 2.02 Å.", "Formation energy, not settled: −0.33 eV with the Fermi level in mid-gap (−11.63 eV at the valence-band top and 5.00 eV or less at the conduction-band bottom), under the conditions of growth that favour the defect most, with a chemical potential, counted from the element at 0 K, of −0.74 eV for Nb, in equilibrium with solid Sc₂O₃ from the Materials Project, solid ScNbO₄ from the Materials Project and solid ScNb₃O₆ from our own calculations. Under the conditions that favour it least, it costs 7.03 eV more. Where the energy is below zero, the defect would form until it had moved the Fermi level. These energies put the crystal 12 meV per atom above its competing phases of other formulas, which is within the functional's error, so it is taken as level with them, which narrows the chemical potentials' range or fixes them.", "At a charge of +4 the defect can capture a hole from the valence-band top, which frees 2.56 eV. Its luminescence isn't settled, since its levels aren't, so these numbers are only for information. The atoms then move, by 2.6 amu^½ Å in mass-weighted distance, and give 1.05 eV to phonons, so the emission peaks at 1.51 eV. Of that relaxation, 0.14 eV is the correction for the cell's size, mostly for the ions' polarisation beyond it. The motion and its forces are only those within the cell. By the forces that set off that motion, the phonons' mean energy is 67 meV, and so the Huang–Rhys factor is 16. That makes the band 0.63 eV wide at half its height in the cold, and 0.67 eV at 300 K. The two states' parabolas cross 0.54 eV up, which is the classical barrier to capture without light. Any error in HSE06's gap passes into these energies.", "At a charge of +5 at least one starting structure didn't settle, or rearranged the whole cell, and is left out. Where Nb has a partly filled d or f shell, its levels are less sure, since r²SCAN misplaces such a shell. At a charge of +5 the correction for the cell's size is 1.2 eV. It takes the charge as a point, and hasn't been tested here at so high a charge, so what rests on that state is less sure than usual.", "These further numbers aren't settled. With a calculated band mass of 5.8 free-electron masses, a hydrogen-like model would bind the electron at a charge of 0 by roughly 0.099 eV, though it doesn't hold for so tight an orbit.", "Another form of this crystal is 4 meV per atom lower, so this one may be unstable to a distortion that this supercell can't hold."], "on_the_method": {"known_error": "This sort of defect wasn't checked systematically, but donors' levels deeper than 0.1 eV were 0.4 eV from measured ones on average, and anion vacancies' 0.6 eV; formation energies were 0.5 eV off for Schottky and Frenkel pairs, nearly all in halides, and a like calculation of neutral oxygen vacancies was 0.8 eV off."}}, "run_times": {"this_property": ["Our DFT code, r²SCAN single point (76 atoms, 16 k-points): 23 s on 16 vCPUs (AMD EPYC).", "Our DFT code, HSE06 single point with band energies (76 atoms, 9 k-points, bands at 4 k-points): 12 min on 32 vCPUs (AMD EPYC).", "Our DFT code, r²SCAN single point with band energies (76 atoms, 30 k-points, bands at 4 k-points): 50 s on 16 vCPUs (AMD EPYC).", "Our DFT code, r²SCAN DFPT Γ-point phonons, permittivity and Born charges with their ground state (76 atoms, 16 k-points, further k-points of its own for the field's response): 90 min on 16 vCPUs (AMD EPYC).", "pydefect, finite-size charge corrections, 21 runs: 3 to 6 s each on 4 vCPUs, summing to 78 s.", "Its runs, timed or not, include those on the perfect crystal, and any on an element, but not those behind its hull of competing phases."]}}